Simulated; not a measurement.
{"material": "amorphous SiO₂/largely crystalline HfO₂ with an oxide layer of 75% Sr and 25% Sc", "family": "dipole layers between amorphous silica and largely crystalline hafnia", "design": {"dopant": "Sc", "codopant": "Sr", "share": 75}, "added_cations_1e14_per_cm2": {"Sc": 1.81, "Sr": 5.44}, "method": "Learned potentials made this structure. NEP89 quenched the two films, and PET-MAD relaxed them, and then, with every mass set to 25 u, melted the middle of the stack at 5000 K, held it at 3200 K for 4.5 ps, cooled it to 1400 K in 9 ps and then to 100 K, and relaxed it. r²SCAN at 500 eV (PAW, Γ point, dipole correction) then relaxed it for up to 12 steps, towards 0.12 eV/Å. Atoms tagged 0 stayed where the potentials put them, and those tagged 2 moved as one body. The undoped stacks' and crystalline oxides' values were calculated beforehand in the DFT code, with the same PAW files. A threshold shift is the vacuum step of a blank, which is the same stack with a layer of HfO₂, less this stack's.", "check_against_measurements": "This method missed its check: for six elements, differences between mean shifts were 0.32 V off, where 0.25 was allowed and predicting no change gives 0.44. That supports a large change's direction, and not its size. The other quantities are unchecked. Measured with Sc alone, in other stacks: −0.05 V for a whole film of its oxide, with fixed charge taken out (Adachi et al., ECS Transactions 11(4), 157, 2007). Measured with Sr alone, in other stacks: the most negative of five caps of unknown dose (Kirsch et al., Applied Physics Letters, 2008), whose shifts were 0.25 to 0.6 V in size (Sivasubramani et al., VLSI Symposium 2007).", "limits": "There is no silicon channel, gate metal or fixed charge, and the layer was put at the interface by hand. The potentials have no explicit long-range electrostatics. PET-MAD's energies favour large dipoles more than r²SCAN's do, so it probably exaggerates differences between layers. The slab's free faces can set its gap. The melt's height is fixed by an assumed volume for each oxide, which the added thickness mostly repeats.", "note": "This is one small glass. Its step scatters from glass to glass by 0.6 to 1.2 V, depending on the layer, so only the mean of many is a prediction. A state's shares are as the DFT code divides it among the atoms, and another division would give other shares.", "zero_of_the_shifts": "The blank only adds HfO₂ to HfO₂, which should shift nothing, yet its vacuum step lies 0.26 ± 0.05 V from that of the stack with no layer, for an unknown cause. So the zero of these shifts is unsure by about that much, and those from the blank were mostly more negative than the measured ones.", "threshold_shift_of_all_cells_V": {"mean": -0.955, "standard_error": 0.077, "cells": 127, "mean_from_the_stack_with_no_layer": -0.691}, "r2SCAN": {"vacuum_step_hafnia_less_silica_eV": 0.903, "slab_gap_eV": 3.042, "highest_filled_state_shares": {"O": 0.95, "Si": 0.0, "Hf": 0.04, "Sc": 0.0, "Sr": 0.0}, "lowest_empty_state_shares": {"O": 0.6, "Si": 0.36, "Hf": 0.0, "Sc": 0.0, "Sr": 0.03}, "threshold_shift_V": -2.58, "largest_force_left_eV_per_angstrom": 0.078, "dopants": {"Sc": {"effective_coordination_number": 4.65, "oxygen_bond_angstrom": 2.037, "share_of_its_oxygens_on_Si": 0.6, "share_of_its_oxygens_on_Hf": 0.4}, "Sr": {"effective_coordination_number": 5.02, "oxygen_bond_angstrom": 2.531, "share_of_its_oxygens_on_Si": 0.46, "share_of_its_oxygens_on_Hf": 0.58}}, "Si_O_Si_bridges": 42, "oxygens_on_one_Si": 11, "O_O_bonds": 0}, "structure_from_the_learned_potentials": {"cell_angstrom": [10.5, 10.5, 29.0], "elements": "O O O O Si O O Si Si Si O O Si O O O O Si Si O O O O O Si Si O Si O O O O O Si Si Si O Si Si Si Si O O O O O O Si O O O O O O O O O O Si Si Si O O Si O O Si O O O Si O O O Hf O O Hf O O O Hf O O Hf O Hf Hf O O O O Hf Hf Hf O O O Hf Hf O O O O O O O Hf Hf Hf Hf O O Hf Hf O O O O Hf O O Hf Hf O Hf O Hf O O O Hf O O O O O O Hf O O O O O O Sc O O Sc O O Sr Sr O O O O Sr Sr Sr Sr", "tags": "01001011111001110110111010011010100000000111001001101010000100000110111021211212122221222112111221122222221111111222111112112112121212122222121111111111111111111", "positions_angstrom": [[6.782, 2.084, 7.499], [6.872, 7.571, 10.203], [2.41, 1.189, 8.296], [6.141, 0.869, 5.259], [10.014, 8.344, 12.242], [6.708, 7.78, 6.528], [3.562, 9.06, 13.28], [10.228, 1.987, 11.046], [10.12, 4.871, 9.745], [5.153, 8.765, 13.151], [2.547, 6.838, 11.791], [4.824, 8.987, 5.38], [7.979, 6.825, 6.946], [5.114, 2.044, 12.008], [4.81, 6.036, 9.928], [8.837, 5.763, 10.235], [10.348, 5.186, 8.181], [2.269, 0.62, 9.784], [8.398, 7.31, 9.86], [9.706, 1.882, 7.902], [9.326, 0.848, 10.31], [1.825, 6.031, 15.614], [10.471, 6.743, 12.622], [5.014, 4.557, 7.696], [5.112, 0.6, 11.195], [10.426, 5.354, 6.566], [1.465, 5.712, 6.114], [1.306, 5.92, 12.076], [1.954, 9.51, 9.465], [2.702, 5.34, 8.392], [0.898, 5.24, 10.656], [10.083, 3.88, 6.009], [9.768, 3.376, 10.268], [9.359, 0.531, 8.736], [7.016, 2.098, 5.886], [4.957, 0.007, 5.987], [5.346, 5.989, 5.438], [6.513, 0.741, 8.356], [1.21, 9.049, 8.02], [5.143, 7.518, 6.047], [9.977, 2.309, 6.355], [5.488, 7.371, 12.346], [9.961, 2.138, 12.602], [9.382, 8.258, 10.721], [9.336, 6.486, 6.07], [7.905, 10.429, 8.375], [1.252, 1.55, 10.607], [2.366, 6.455, 7.264], [0.948, 1.643, 6.02], [3.527, 0.458, 10.801], [5.994, 0.987, 9.88], [7.331, 5.355, 7.135], [9.007, 8.699, 13.414], [8.602, 1.874, 5.546], [4.241, 3.612, 10.067], [1.222, 7.476, 7.81], [6.362, 3.542, 5.486], [3.753, 7.246, 6.91], [2.174, 0.802, 6.7], [5.349, 7.374, 10.694], [5.979, 4.816, 6.416], [10.334, 9.829, 8.295], [5.356, 10.391, 7.585], [4.13, 4.898, 9.012], [1.809, 9.721, 6.672], [4.389, 8.592, 10.364], [5.328, 3.428, 11.251], [3.577, 0.885, 5.88], [5.773, 10.076, 12.26], [6.495, 4.311, 11.704], [2.021, 4.658, 14.775], [8.545, 7.534, 8.265], [7.643, 5.603, 21.914], [9.529, 1.786, 19.873], [2.391, 6.722, 22.211], [3.807, 7.074, 17.856], [0.832, 9.271, 12.23], [9.393, 1.471, 22.212], [5.847, 9.488, 19.95], [7.64, 8.129, 21.722], [7.918, 6.938, 18.006], [4.141, 4.138, 23.311], [4.133, 2.882, 21.728], [5.891, 8.095, 23.674], [2.39, 1.473, 22.212], [9.38, 7.074, 20.165], [5.893, 6.721, 22.206], [4.14, 9.388, 23.309], [2.394, 5.288, 23.741], [9.128, 4.886, 15.084], [1.429, 2.226, 17.886], [0.638, 8.129, 21.725], [7.534, 8.282, 19.51], [2.439, 0.43, 18.433], [4.153, 3.203, 19.599], [5.894, 5.287, 23.734], [0.639, 2.879, 21.73], [0.534, 7.1, 18.116], [5.846, 0.412, 18.565], [5.892, 1.471, 22.211], [9.392, 2.844, 23.682], [2.389, 8.095, 23.68], [5.891, 0.035, 23.737], [2.392, 0.037, 23.738], [4.141, 0.356, 21.919], [7.641, 2.879, 21.727], [9.37, 1.622, 16.143], [9.404, 5.727, 18.668], [7.737, 3.026, 19.529], [0.657, 3.106, 19.626], [4.13, 8.232, 19.579], [9.416, 4.311, 20.084], [5.829, 1.702, 20.13], [0.641, 9.384, 23.309], [7.642, 9.383, 23.308], [9.392, 0.034, 23.739], [8.236, 4.19, 17.829], [9.222, 9.48, 19.498], [5.826, 6.989, 19.961], [9.147, 0.139, 17.681], [2.4, 6.931, 20.037], [7.642, 0.354, 21.92], [2.259, 5.772, 18.329], [2.904, 2.688, 16.506], [9.39, 8.092, 23.677], [0.541, 8.53, 19.595], [2.362, 4.322, 19.846], [7.643, 4.137, 23.307], [5.923, 4.105, 19.456], [9.39, 5.286, 23.736], [2.393, 9.443, 19.848], [0.642, 4.136, 23.314], [2.659, 0.719, 16.087], [5.89, 2.846, 23.679], [0.682, 10.05, 18.082], [0.642, 0.352, 21.919], [0.643, 5.601, 21.92], [2.39, 2.846, 23.684], [9.393, 6.72, 22.207], [4.133, 8.131, 21.725], [2.413, 1.691, 20.094], [4.14, 5.605, 21.92], [4.154, 9.735, 18.014], [4.224, 1.812, 18.029], [1.148, 3.369, 15.422], [2.674, 8.734, 11.504], [3.471, 3.924, 14.96], [7.251, 9.609, 17.792], [9.713, 3.575, 16.377], [9.423, 9.484, 16.11], [3.627, 4.279, 17.72], [7.688, 10.159, 14.667], [9.976, 7.192, 15.455], [5.743, 8.792, 14.639], [0.469, 4.557, 17.96], [7.495, 1.565, 18.131], [1.554, 4.779, 13.197], [8.744, 4.436, 12.798], [0.568, 0.841, 14.575], [3.579, 8.69, 15.868], [5.915, 5.609, 17.658]]}, "structure_after_r2SCAN": {"cell_angstrom": [10.5, 10.5, 29.0], "elements": "O O O O Si O O Si Si Si O O Si O O O O Si Si O O O O O Si Si O Si O O O O O Si Si Si O Si Si Si Si O O O O O O Si O O O O O O O O O O Si Si Si O O Si O O Si O O O Si O O O Hf O O Hf O O O Hf O O Hf O Hf Hf O O O O Hf Hf Hf O O O Hf Hf O O O O O O O Hf Hf Hf Hf O O Hf Hf O O O O Hf O O Hf Hf O Hf O Hf O O O Hf O O O O O O Hf O O O O O O Sc O O Sc O O Sr Sr O O O O Sr Sr Sr Sr", "tags": "01001011111001110110111010011010100000000111001001101010000100000110111021211212122221222112111221122222221111111222111112112112121212122222121111111111111111111", "positions_angstrom": [[6.782, 2.084, 7.499], [6.871, 7.638, 10.16], [2.41, 1.189, 8.296], [6.141, 0.869, 5.259], [10.016, 8.389, 12.182], [6.708, 7.78, 6.528], [3.605, 9.094, 13.151], [10.222, 2.01, 11.03], [10.079, 4.902, 9.732], [5.193, 8.775, 13.066], [2.588, 6.861, 11.679], [4.824, 8.987, 5.38], [7.979, 6.825, 6.946], [5.085, 2.055, 12.006], [4.847, 6.058, 9.849], [8.77, 5.76, 10.215], [10.348, 5.186, 8.181], [2.262, 0.631, 9.784], [8.39, 7.327, 9.856], [9.706, 1.882, 7.902], [9.32, 0.866, 10.298], [2.016, 5.946, 15.388], [10.528, 6.816, 12.568], [5.014, 4.557, 7.696], [5.112, 0.629, 11.175], [10.426, 5.354, 6.566], [1.465, 5.712, 6.114], [1.32, 5.979, 11.972], [1.954, 9.522, 9.446], [2.702, 5.34, 8.392], [0.865, 5.368, 10.545], [10.083, 3.88, 6.009], [9.781, 3.4, 10.243], [9.359, 0.531, 8.736], [7.016, 2.098, 5.886], [4.957, 0.007, 5.987], [5.346, 5.989, 5.438], [6.513, 0.741, 8.356], [1.21, 9.049, 8.02], [5.143, 7.518, 6.047], [9.977, 2.309, 6.355], [5.471, 7.375, 12.258], [9.929, 2.171, 12.566], [9.431, 8.261, 10.642], [9.336, 6.486, 6.07], [7.905, 10.429, 8.375], [1.244, 1.567, 10.586], [2.366, 6.455, 7.264], [0.948, 1.643, 6.02], [3.528, 0.478, 10.777], [5.984, 1.022, 9.859], [7.331, 5.355, 7.135], [8.937, 8.725, 13.278], [8.602, 1.874, 5.546], [4.174, 3.649, 10.101], [1.222, 7.476, 7.81], [6.362, 3.542, 5.486], [3.753, 7.246, 6.91], [2.174, 0.802, 6.7], [5.343, 7.403, 10.622], [5.979, 4.816, 6.416], [10.334, 9.829, 8.295], [5.356, 10.391, 7.585], [4.13, 4.898, 9.012], [1.809, 9.721, 6.672], [4.38, 8.608, 10.259], [5.228, 3.479, 11.323], [3.577, 0.885, 5.88], [5.806, 10.084, 12.183], [6.388, 4.382, 11.737], [2.142, 4.587, 14.506], [8.545, 7.534, 8.265], [7.756, 5.503, 21.498], [9.675, 1.673, 19.266], [2.504, 6.622, 21.795], [3.942, 6.966, 17.478], [0.832, 9.328, 12.181], [9.506, 1.371, 21.796], [5.991, 9.401, 19.544], [7.754, 8.029, 21.306], [8.086, 6.902, 17.549], [4.254, 4.039, 22.895], [4.246, 2.782, 21.312], [6.004, 7.995, 23.258], [2.504, 1.374, 21.796], [9.486, 6.988, 19.753], [6.006, 6.621, 21.79], [4.253, 9.288, 22.892], [2.507, 5.188, 23.324], [9.226, 4.921, 14.858], [1.569, 2.147, 17.489], [0.751, 8.029, 21.308], [7.666, 8.204, 19.104], [2.578, 0.344, 18.078], [4.263, 3.123, 19.198], [6.007, 5.187, 23.318], [0.752, 2.78, 21.313], [0.647, 7.035, 17.704], [5.948, 0.33, 18.179], [6.005, 1.371, 21.794], [9.505, 2.744, 23.266], [2.502, 7.996, 23.264], [6.004, -0.065, 23.321], [2.505, -0.063, 23.322], [4.254, 0.256, 21.502], [7.754, 2.779, 21.31], [9.417, 1.616, 15.853], [9.509, 5.636, 18.294], [7.812, 2.975, 19.127], [0.789, 3.033, 19.218], [4.26, 8.135, 19.189], [9.521, 4.203, 19.7], [5.92, 1.626, 19.72], [0.754, 9.284, 22.893], [7.755, 9.284, 22.891], [9.505, -0.066, 23.323], [8.31, 4.141, 17.464], [9.339, 9.401, 19.175], [5.973, 6.901, 19.526], [9.295, 0.186, 17.486], [2.489, 6.855, 19.612], [7.755, 0.254, 21.504], [2.378, 5.685, 17.899], [3.041, 2.563, 16.119], [9.504, 7.992, 23.261], [0.689, 8.437, 19.218], [2.481, 4.25, 19.43], [7.756, 4.037, 22.891], [6.024, 4.039, 19.055], [9.503, 5.186, 23.32], [2.543, 9.357, 19.485], [0.755, 4.036, 22.897], [2.759, 0.591, 15.741], [6.003, 2.747, 23.262], [0.81, 10.006, 17.805], [0.755, 0.253, 21.503], [0.756, 5.501, 21.504], [2.503, 2.746, 23.268], [9.506, 6.62, 21.791], [4.246, 8.031, 21.308], [2.544, 1.625, 19.693], [4.253, 5.505, 21.503], [4.276, 9.633, 17.641], [4.352, 1.719, 17.622], [1.266, 3.322, 15.135], [2.682, 8.757, 11.44], [3.586, 3.817, 14.535], [7.424, 9.587, 17.384], [9.83, 3.522, 16.062], [9.699, 9.548, 15.851], [3.744, 4.173, 17.304], [7.698, 10.122, 14.746], [10.005, 7.212, 15.327], [5.757, 8.739, 14.546], [0.563, 4.479, 17.59], [7.548, 1.53, 17.736], [1.583, 4.755, 12.969], [8.698, 4.448, 12.692], [0.584, 0.659, 14.394], [3.506, 8.539, 15.614], [6.046, 5.547, 17.258]]}, "run_times": ["melt and quench of 2 cells with the learned potential PET-MAD, 64 runs (161 atoms): 1,983 to 5,101 s each on 4 vCPUs (AMD EPYC, Intel Xeon).", "r²SCAN relaxation, 127 runs (161 atoms): 94 to 748 s each on 16 vCPUs (AMD EPYC, Intel Xeon).", "HSE06 single point, 4 runs (161 atoms): 388 to 964 s each on 16 vCPUs (AMD EPYC, Intel Xeon)."]}